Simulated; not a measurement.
{"material": "Pm-3n V₃Sb(100) on Pm-3n V₃Sn(100)", "family": "joints between two conductors", "design": {"substrate": "V3Sn", "film": "V3Sb", "fit": 1}, "method": "One abrupt interface between two stoichiometric slabs in vacuum, at 0 K, with the film strained to the substrate. Indices are on the axes of each space group's standard setting. Each crystal was relaxed beforehand in r²SCAN+rVV10 in VASP. The learned potential PET-MAD ranked its faces and endings, and with D3 chose the arrangement, and but for magnetic metals and some other magnets set the film's thinning and inner displacements and each slab's far face, which DFT holds as they are. r²SCAN+rVV10 in our DFT code (PAW, 480 eV, dipole correction) relaxed up to 6 Å on each side of the interface, and the same atoms of each slab alone, for up to three pairs of endings. The values are those of the pair with the highest work of separation less the cost of its two cuts, which is the potential's less what the bare slabs gain in DFT.", "check_against_measurements": {"summary": "The works were compared with published values for 30 pairs. The 6 pairs of solid elements, whose values rest on estimated surface energies, were 0.27 J/m² off (root mean square), but the 24 of a metal on a carbide, nitride or boride, mostly measured as liquid drops and then raised by 28% (the median by which the solid metals' calculated surface energies exceed their liquids' measured surface tensions), were 1.3 J/m² too high on average, and their differences hardly beat predicting none (1.15 against 1.26 J/m²). The work functions of 41 faces, nearly all of elements, were 0.31 eV off, and 0.11 eV too low on average. Works between other compounds, and the distance, are unchecked. About a fifth of the library was added after this comparison: most of its magnets, ordered alloys and semimetals, every crystal of over 24 atoms, and those with Pr, Nd or a noble gas.", "properties": {"work of separation": {"bar": "missed, with an error in a change of 1.18 J/m², against a bar of 0.45 and 1.44 for predicting no change", "least_change_taken_as_resolved": "1.45 J/m²"}, "contact potential": {"bar": "missed, with an error in a change of 0.41 eV, against a bar of 0.30 and 0.82 for predicting no change", "least_change_taken_as_resolved": "0.45 eV"}}}, "warnings": ["Nothing tests how far the two crystals would react in time, or whether this interface could be grown. Other faces, endings or oxygen contents can give very different values."], "substrate": {"formula": "V3Sn", "space_group": "Pm-3n", "lattice_lengths_A": [4.928, 4.928, 4.928], "face": "(100)", "cells_in_the_ending": 1, "outer_planes_before_relaxing": "V₂Sn, V at 1.2 Å, V₂Sn at 2.5 Å", "on_the_relaxed_bare_face": "each element's outermost atom lies at a depth of 0.0 Å for Sn and 0.6 Å for V", "bare_work_function_eV": 4.43}, "film": {"formula": "V3Sb", "space_group": "Pm-3n", "lattice_lengths_A": [4.899, 4.899, 4.899], "face": "(100)", "cells_in_the_ending": 1, "outer_planes_before_relaxing": "V, V₂Sb at 1.2 Å, V at 2.4 Å", "on_the_relaxed_bare_face": "each element's outermost atom lies at a depth of 0.0 Å for V and 0.9 Å for Sb", "note": "The lattice lengths are the unstrained crystal's, and the bare levels the strained film's.", "bare_work_function_eV": 3.64}, "fit": "1 cell of V₃Sb(100) on 1 of V₃Sn(100), with [010] along [010], in 24.3 Å² and 40 atoms; the film is strained by +0.6% and +0.6% in the plane and −0.2% along its normal", "values": {"work_of_separation_J_per_m2": 4.95, "shortest_distance_across_A": 2.46, "contact_potential_eV": -0.79}, "standard_errors": {"work_of_separation_J_per_m2": 0.04, "contact_potential_eV": 0.53, "shortest_distance_across_A": 0.02}, "definitions": {"work_of_separation_J_per_m2": "The energy to part the interface into two relaxed slabs, with the film still strained.", "shortest_distance_across_A": "The shortest distance between an atom of the substrate and one of the film.", "contact_potential_eV": "The film's work function less the substrate's, on the bare faces that join.", "standard_errors": "Rough allowances for tied endings, a field in a slab, charge in r²SCAN's bands or a semimetal's gap on the k-mesh. They aren't statistical, and leave out the method's own error."}, "search": ["the learned potential PET-MAD, with D3's dispersion, relaxed 64 placings of 4 pairs of endings, and has a work of separation of 5.48 J/m² for this one", "V₃Sn ends, before relaxing and in one cell of its face, in V₂Sn, V at 1.2 Å, V₂Sn at 2.5 Å", "V₃Sb ends, before relaxing and in one cell of its face, in V, V₂Sb at 1.2 Å, V at 2.4 Å"], "other_endings": ["in the same DFT with V₃Sn ending in V, V₂Sn at 1.2 Å, V at 2.5 Å and V₃Sb ending in V₂Sb, V at 1.2 Å, V₂Sb at 2.4 Å, which ranks 0.17 J/m² behind: contact potential +0.28 eV and work of separation 5.02 J/m², with a bare work function of 3.81 eV for V₃Sn, a bare work function of 4.09 eV for V₃Sb and V–V nearest across (its joined cell's furthest atom, of V, moved 0.03 Å)", "in the same DFT with V₃Sn ending in V, V₂Sn at 1.2 Å, V at 2.5 Å, which ranks 0.87 J/m² behind: contact potential −0.17 eV and work of separation 4.32 J/m², with a bare work function of 3.81 eV for V₃Sn and V–V nearest across (its joined cell's furthest atom, of V, moved 0.52 Å)", "another pair of endings ties with the first, in this ranking or in the potential's alone, so its values could have come first"], "bonding": "shortest distance across 2.46 Å (V–V, the film's atom first); contacts within 1.17 times their covalent radii and 0.7 Å of both atoms' shortest: V–V 37.1 per nm² at 2.46–3.02 Å, Sb–V 8.2 per nm² at 2.74 Å, V–Sn 16.5 per nm² at 2.74–2.75 Å", "structure": {"cell_A": [[4.928, 0.0, 0.0], [0.0, 4.928, 0.0], [0.0, 0.0, 38.4]], "symbols": "V V V Sn V V V Sn V V V Sn V V V Sn V V V Sn V V Sb V V V Sb V V V Sb V V V Sb V V V Sb V", "substrate_atoms": 20, "positions_from_the_learned_potential_A": [[4.9, 2.46, 7.61], [2.47, 1.41, 8.68], [2.47, 3.52, 8.67], [0.0, 4.93, 8.53], [0.01, 2.46, 9.8], [1.23, 0.0, 11.12], [3.71, 0.0, 11.11], [2.47, 2.47, 11.16], [0.01, 2.46, 12.36], [2.46, 1.23, 13.57], [2.46, 3.7, 13.57], [0.0, 0.0, 13.57], [0.0, 2.46, 14.78], [1.25, 0.0, 16.01], [3.69, 0.0, 16.01], [2.47, 2.47, 16.01], [0.0, 2.46, 17.23], [2.47, 1.22, 18.45], [2.46, 3.7, 18.45], [0.0, 4.92, 18.44], [3.71, 4.92, 30.39], [1.21, 4.92, 30.39], [2.46, 2.46, 30.79], [0.0, 2.46, 29.45], [2.46, 1.24, 28.22], [2.46, 3.69, 28.22], [4.93, 0.0, 28.08], [0.0, 2.46, 26.95], [3.69, 4.93, 25.72], [1.24, 4.92, 25.72], [2.47, 2.46, 25.72], [0.0, 2.46, 24.52], [2.47, 1.22, 23.3], [2.46, 3.7, 23.3], [0.0, 4.93, 23.3], [0.0, 2.46, 22.09], [3.69, 4.92, 20.87], [1.25, 4.92, 20.87], [2.47, 2.46, 20.87], [0.0, 2.46, 19.67]], "relaxed_positions_A": [[4.9, 2.46, 7.61], [2.47, 1.41, 8.68], [2.47, 3.52, 8.67], [0.0, 4.93, 8.53], [0.01, 2.46, 9.8], [1.23, 0.0, 11.12], [3.71, 0.0, 11.11], [2.47, 2.47, 11.16], [0.01, 2.46, 12.36], [2.46, 1.23, 13.57], [2.46, 3.7, 13.57], [0.0, 0.0, 13.57], [0.0, 2.46, 14.78], [1.25, 0.0, 16.03], [3.68, 0.0, 16.04], [2.47, 2.46, 16.03], [0.0, 2.46, 17.24], [2.47, 1.22, 18.48], [2.47, 3.71, 18.48], [0.0, 4.93, 18.48], [3.71, 4.92, 30.47], [1.21, 4.92, 30.47], [2.46, 2.46, 30.87], [0.0, 2.46, 29.53], [2.46, 1.24, 28.29], [2.46, 3.69, 28.29], [4.93, 0.0, 28.15], [0.0, 2.46, 27.02], [3.69, 4.93, 25.8], [1.24, 4.92, 25.8], [2.47, 2.46, 25.8], [0.0, 2.46, 24.59], [2.47, 1.23, 23.36], [2.47, 3.69, 23.36], [0.0, 4.93, 23.36], [0.0, 2.46, 22.13], [3.69, 4.92, 20.93], [1.24, 4.92, 20.93], [2.47, 2.46, 20.92], [0.0, 2.46, 19.7]], "largest_force_eV_per_A": 0.016}, "run_times": ["structure search with the learned potential PET-MAD and D3 (40 atoms): 127 s on 16 vCPUs (AMD EPYC).", "r²SCAN+rVV10 relaxation of a slab in our DFT code, 8 runs (20 to 40 atoms): 27 to 92 s each on 16 vCPUs (AMD EPYC, Intel Xeon).", "r²SCAN+rVV10 single point of a slab in our DFT code, 7 runs (20 to 40 atoms): 22 to 105 s each on 16 vCPUs (AMD EPYC)."]}